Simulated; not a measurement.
{"material": "amorphous Zr₀.₆Ca₀.₄O₁.₆ on InGaP₂", "family": "amorphous insulators on silicon, germanium and other cubic channels", "design": {"channel": "InGaP2", "host": "Zr", "guest": "Ca", "share": 0.4, "nitrogen": 0}, "what": "one cell of amorphous Zr₀.₆Ca₀.₄O₁.₆", "formula": "Ca16Zr24O64", "method": "Quenched from the melt with the learned potential PET-MAD, which also gave the vibrations, and relaxed with its cell in r²SCAN (our DFT code). The gap with vibrations is from one snapshot, so its difference from the gap at rest is noisy. A gap is at Γ. It passes over one filled level for every 20 anions, and up to as many empty ones that are spread over fewer than ten atoms. The optical permittivity is from r²SCAN in VASP.", "check_against_measurements": {"summary": "This method failed its check, against internal photoemission from one group on 12 channels and photoemission from seven groups on silicon. Between channels, a change in the insulator's conduction edge over the channel's valence edge was 0.68 eV off (root mean square), where 0.5 was allowed and predicting no change gives 0.70. A change of insulator was 0.69 eV off for electrons, against 0.64, and 0.87 for holes, against 0.92. Without silica, both were about twice as far off as predicting no change. Against internal photoemission, the conduction edges of insulators other than silica lay 0.5 eV too low on silicon, on average, and 0.5 eV too high on germanium. Barriers for holes were 0.7 eV too high on average, and Al₂O₃'s and HfO₂'s on silicon 0.9 to 2.3 eV too high. Nine of the alloy channels weren't compared, SiGe among them. The channel's gap, which the barrier for electrons subtracts, is unchecked, as are the density, the permittivity and the bonds.", "properties": {}}, "caveats": ["By our own rule, a cell is partly crystallised if its cations' strongest Bragg peak is over half a perfect crystal's. Glassy ones have 0.15 to 0.4 of it, and some lie between.", "The hybrid's gaps of these glasses can miss those of real films by about 2 eV either way. Silica's is 9.9 eV against a measured 8.9 (Afanas'ev and Stesmans, 2000)."], "quench_ps": 13.8, "partly_crystallised": false, "density_g_cm3": 4.288, "optical_permittivity_zz": 3.756, "gap_ev": {"r2scan": 4.373, "hse06": 5.429, "dielectric_dependent_pbe0": 6.34, "dielectric_dependent_pbe0_with_vibrations": 5.779}, "cations": {"Ca": {"anions_around": 6.0, "median_bond_angstrom": 2.399}, "Zr": {"anions_around": 6.042, "median_bond_angstrom": 2.114}}, "largest_force_left_ev_angstrom": 0.029, "structure_from_learned_potential": {"lattice_angstrom": [[11.483, 0.0, 0.0], [0.0, 11.483, 0.0], [0.0, 0.0, 11.483]], "sites_fractional": [["Ca", 0.0151, 0.3135, 0.0283], ["Ca", 0.3052, 0.6526, 0.7103], ["O", 0.0425, 0.0765, 0.6405], ["Zr", 0.9505, 0.039, 0.4935], ["O", 0.1213, 0.4762, 0.053], ["O", 0.9911, 0.4938, 0.4689], ["O", 0.6756, 0.0236, 0.9307], ["Zr", 0.9934, 0.5971, 0.0911], ["O", 0.3225, 0.6405, 0.0252], ["Zr", 0.6127, 0.6341, 0.5915], ["Ca", 0.3432, 0.9879, 0.307], ["O", 0.6643, 0.2028, 0.3998], ["Zr", 0.2811, 0.4673, 0.9905], ["Zr", 0.2857, 0.1399, 0.024], ["Ca", 0.883, 0.5755, 0.7919], ["Ca", 0.0469, 0.837, 0.7231], ["O", 0.9809, 0.1949, 0.8774], ["O", 0.4452, 0.8663, 0.9613], ["O", 0.3728, 0.3025, 0.5746], ["O", 0.9241, 0.4046, 0.6944], ["O", 0.9148, 0.7155, 0.3696], ["Ca", 0.7427, 0.2959, 0.5615], ["Zr", 0.0047, 0.0771, 0.1981], ["O", 0.9577, 0.4905, 0.2465], ["Zr", 0.0801, 0.4801, 0.6191], ["O", 0.5824, 0.8743, 0.1478], ["O", 0.5836, 0.6558, 0.0599], ["Zr", 0.3368, 0.9615, 0.8231], ["Zr", 0.6996, 0.0389, 0.3324], ["O", 0.0933, 0.6878, 0.2076], ["O", 0.4922, 0.2941, 0.7912], ["O", 0.3008, 0.1118, 0.7304], ["O", 0.9352, 0.2586, 0.2045], ["O", 0.2443, 0.2854, 0.9262], ["Zr", 0.4037, 0.4624, 0.4947], ["O", 0.3738, 0.8686, 0.4727], ["Zr", 0.6722, 0.7271, 0.232], ["Zr", 0.0572, 0.8145, 0.3386], ["O", 0.5791, 0.4598, 0.5863], ["O", 0.2244, 0.9905, 0.9669], ["O", 0.2486, 0.5142, 0.5693], ["O", 0.1404, 0.3142, 0.6784], ["Zr", 0.9704, 0.3248, 0.364], ["Zr", 0.9762, 0.2341, 0.71], ["O", 0.3186, 0.815, 0.2149], ["O", 0.0219, 0.7185, 0.9707], ["O", 0.6369, 0.3948, 0.064], ["Zr", 0.3278, 0.2882, 0.7585], ["O", 0.626, 0.8189, 0.5594], ["O", 0.7073, 0.5384, 0.2311], ["O", 0.0365, 0.9023, 0.1754], ["O", 0.0869, 0.0042, 0.3731], ["O", 0.3354, 0.4755, 0.8186], ["Ca", 0.5019, 0.4855, 0.2096], ["O", 0.1836, 0.7266, 0.4158], ["Ca", 0.8975, 0.8549, 0.0364], ["Zr", 0.724, 0.5365, 0.0328], ["O", 0.7979, 0.1698, 0.7364], ["O", 0.936, 0.227, 0.5127], ["O", 0.4383, 0.096, 0.9304], ["Zr", 0.4897, 0.197, 0.4521], ["O", 0.3312, 0.1495, 0.4001], ["O", 0.6589, 0.1095, 0.1739], ["Ca", 0.1391, 0.5415, 0.3399], ["O", 0.5136, 0.6601, 0.7336], ["O", 0.899, 0.9181, 0.8415], ["O", 0.8188, 0.6919, 0.116], ["O", 0.7999, 0.3853, 0.3969], ["O", 0.1533, 0.1682, 0.1459], ["Ca", 0.2908, 0.2854, 0.2646], ["Zr", 0.5491, 0.0264, 0.0621], ["Zr", 0.8458, 0.0709, 0.8856], ["Zr", 0.8007, 0.8037, 0.4932], ["O", 0.7019, 0.5828, 0.865], ["O", 0.973, 0.861, 0.5244], ["O", 0.903, 0.0566, 0.0568], ["O", 0.3651, 0.3858, 0.1114], ["O", 0.7427, 0.8629, 0.3207], ["O", 0.4015, 0.097, 0.1524], ["O", 0.334, 0.5372, 0.3407], ["O", 0.4489, 0.6397, 0.5101], ["O", 0.5007, 0.6871, 0.2651], ["Ca", 0.1761, 0.8077, 0.058], ["Ca", 0.7227, 0.2971, 0.2183], ["Ca", 0.5407, 0.4762, 0.8134], ["Zr", 0.357, 0.7168, 0.3758], ["O", 0.0671, 0.6222, 0.7111], ["O", 0.5407, 0.1138, 0.5956], ["O", 0.8784, 0.0788, 0.3244], ["O", 0.4916, 0.9303, 0.7365], ["O", 0.4717, 0.3553, 0.3638], ["O", 0.8904, 0.4826, 0.9917], ["Ca", 0.5965, 0.7896, 0.8477], ["Ca", 0.5796, 0.1246, 0.7835], ["O", 0.7892, 0.6752, 0.6256], ["O", 0.6984, 0.661, 0.414], ["Ca", 0.2022, 0.1773, 0.5403], ["Zr", 0.5075, 0.9391, 0.5587], ["Zr", 0.4398, 0.7523, 0.0951], ["Zr", 0.8359, 0.5503, 0.3611], ["O", 0.1416, 0.3288, 0.3807], ["O", 0.2398, 0.8325, 0.7646], ["O", 0.7806, 0.987, 0.5073], ["O", 0.5297, 0.0185, 0.3897]]}, "structure_after_r2scan": {"lattice_angstrom": [[11.489, 0.027, -0.01], [0.027, 11.543, 0.011], [-0.01, 0.011, 11.257]], "sites_fractional": [["Ca", 0.0074, 0.318, 0.0314], ["Ca", 0.3073, 0.6542, 0.6961], ["O", 0.0342, 0.068, 0.6474], ["Zr", 0.9309, 0.0412, 0.5027], ["O", 0.1209, 0.4773, 0.0633], ["O", 0.9926, 0.4878, 0.4843], ["O", 0.67, 0.0212, 0.9247], ["Zr", 0.995, 0.5995, 0.1077], ["O", 0.3775, 0.5983, 0.0303], ["Zr", 0.6104, 0.6181, 0.5981], ["Ca", 0.3779, 0.9755, 0.3004], ["O", 0.6612, 0.2062, 0.3819], ["Zr", 0.2725, 0.4539, 0.9868], ["Zr", 0.2758, 0.1422, 0.0158], ["Ca", 0.889, 0.5769, 0.7878], ["Ca", 0.0529, 0.845, 0.7228], ["O", 0.9746, 0.1888, 0.8862], ["O", 0.4435, 0.8684, 0.9529], ["O", 0.3736, 0.2995, 0.5657], ["O", 0.9401, 0.4033, 0.7195], ["O", 0.9163, 0.7122, 0.375], ["Ca", 0.7286, 0.2824, 0.5607], ["Zr", 0.9966, 0.0794, 0.2035], ["O", 0.9581, 0.4929, 0.2653], ["Zr", 0.0877, 0.4757, 0.6308], ["O", 0.5624, 0.8974, 0.1689], ["O", 0.6146, 0.7018, 0.049], ["Zr", 0.3395, 0.9648, 0.8104], ["Zr", 0.6936, 0.0436, 0.3059], ["O", 0.098, 0.6912, 0.2218], ["O", 0.4861, 0.3079, 0.7942], ["O", 0.3009, 0.1134, 0.7191], ["O", 0.9266, 0.2597, 0.2083], ["O", 0.2298, 0.2841, 0.9145], ["Zr", 0.4053, 0.4571, 0.4849], ["O", 0.4324, 0.8549, 0.4668], ["Zr", 0.6764, 0.7274, 0.2332], ["Zr", 0.0567, 0.8184, 0.3506], ["O", 0.5794, 0.4484, 0.5684], ["O", 0.2217, 0.9909, 0.9551], ["O", 0.2464, 0.5105, 0.5567], ["O", 0.1421, 0.303, 0.6703], ["Zr", 0.9674, 0.3305, 0.3676], ["Zr", 0.9774, 0.2318, 0.7159], ["O", 0.3225, 0.8098, 0.2057], ["O", 0.0313, 0.7187, 0.9827], ["O", 0.6163, 0.4284, 0.045], ["Zr", 0.3238, 0.2919, 0.7477], ["O", 0.6547, 0.8028, 0.6157], ["O", 0.711, 0.5418, 0.2334], ["O", 0.0371, 0.9055, 0.1852], ["O", 0.0709, 0.0128, 0.3876], ["O", 0.3133, 0.4737, 0.8084], ["Ca", 0.4787, 0.4836, 0.1916], ["O", 0.1973, 0.7478, 0.4258], ["Ca", 0.9, 0.8511, 0.038], ["Zr", 0.7291, 0.5545, 0.0293], ["O", 0.7973, 0.1674, 0.7376], ["O", 0.9274, 0.2248, 0.52], ["O", 0.4308, 0.1019, 0.9222], ["Zr", 0.4886, 0.197, 0.4474], ["O", 0.3341, 0.1325, 0.3994], ["O", 0.6498, 0.1275, 0.1545], ["Ca", 0.1412, 0.5446, 0.3573], ["O", 0.5078, 0.6481, 0.7405], ["O", 0.8961, 0.9124, 0.8414], ["O", 0.83, 0.6929, 0.1231], ["O", 0.7958, 0.3867, 0.4053], ["O", 0.141, 0.1664, 0.1386], ["Ca", 0.2823, 0.2661, 0.2625], ["Zr", 0.5391, 0.0321, 0.0545], ["Zr", 0.841, 0.0651, 0.8863], ["Zr", 0.7947, 0.7998, 0.4933], ["O", 0.708, 0.5949, 0.8554], ["O", 0.9601, 0.862, 0.5312], ["O", 0.8917, 0.0475, 0.0647], ["O", 0.3528, 0.3569, 0.1016], ["O", 0.7484, 0.866, 0.3182], ["O", 0.3898, 0.0982, 0.1475], ["O", 0.3344, 0.5416, 0.3339], ["O", 0.4502, 0.6302, 0.5129], ["O", 0.5038, 0.6807, 0.2519], ["Ca", 0.1732, 0.8229, 0.0675], ["Ca", 0.7128, 0.32, 0.2233], ["Ca", 0.5252, 0.4844, 0.8556], ["Zr", 0.3681, 0.7171, 0.3742], ["O", 0.0731, 0.6251, 0.7134], ["O", 0.5658, 0.1294, 0.5928], ["O", 0.8663, 0.0779, 0.3294], ["O", 0.4998, 0.9449, 0.7268], ["O", 0.4639, 0.349, 0.3492], ["O", 0.8898, 0.4874, 0.9998], ["Ca", 0.6034, 0.7952, 0.8328], ["Ca", 0.5777, 0.14, 0.7858], ["O", 0.7995, 0.6226, 0.584], ["O", 0.6823, 0.673, 0.4126], ["Ca", 0.1958, 0.158, 0.5344], ["Zr", 0.5594, 0.9461, 0.5594], ["Zr", 0.4477, 0.7522, 0.087], ["Zr", 0.8298, 0.5536, 0.3935], ["O", 0.138, 0.3195, 0.3813], ["O", 0.2472, 0.8361, 0.7481], ["O", 0.7528, 0.9803, 0.5144], ["O", 0.5402, 0.0266, 0.3903]]}, "run_times": ["r²SCAN and HSE06 on the channel's crystal in our DFT code (8 atoms): 85 s on 16 vCPUs (Intel Xeon).", "melt, quench and vibrations of the glass with PET-MAD, 6 runs (104 atoms): 931 to 984 s each on 4 vCPUs (Intel Xeon).", "r²SCAN relaxation of the glass in our DFT code, 6 runs (104 atoms): 106 to 472 s each on 16 vCPUs (AMD EPYC, Intel Xeon).", "levels of the glass in our DFT code, once with HSE06 and twice with dielectric-dependent PBE0, 6 runs (104 atoms): 231 to 384 s each on 16 vCPUs (AMD EPYC).", "melt and quench of the insulator on the channel with PET-MAD, 10 runs (230 atoms): 669 to 1,223 s each on 16 vCPUs (AMD EPYC, Intel Xeon).", "r²SCAN relaxation of the stack in our DFT code, 10 runs (230 atoms): 146 to 464 s each on 16 vCPUs (AMD EPYC, Intel Xeon)."]}